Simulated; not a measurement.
{"formula": "SrPd4In6", "space_group": "P-6m2", "property": "optical response and colour of a metal", "method": {"name": "r²SCAN", "program": "dft", "known_error": "In our tests on 21 metals, its reflectance near 633 nm missed the measured one by 4 percentage points in the median, but by 19 to 28 in copper, TiN and AuAl₂, and in an earlier test by 38 in VN."}, "notes": ["The spectrum is that of independent particles, without local fields or spin–orbit coupling. The free electrons' damping isn't calculated, but taken as 0.1 eV. The transitions between bands are smeared by 0.1 eV, and their lifetimes, which would smooth peaks and dips, are left out.", "A reflectance is a flat surface's at normal incidence, and the colour is that of its mirror reflection in daylight. They and ε are means over polarisations. The film is free-standing and has that mean ε, and the sunlight is AM1.5G. The sphere is far smaller than the wavelength, and a value for a range is a mean over photon energy.", "The lowest plasmon is taken as the first energy at which ε₁ rises through zero with an ε₂ under 2, or under 5 if that zero is sharp. The strongest peak of energy loss can lie far higher. Over 8 eV ε₁ often grazes zero, so the plasmon can be many eV wide, and another zero could have counted. Its energy hasn't been tested against measurement."], "structure": {"cell": {"a": 7.839, "c": 4.379}, "sites": [["Sr", "1a", 0, 0, 0], ["Pd", "1c", "1/3", "2/3", 0], ["Pd", "3k", 0.7917, 0.2083, 0.5], ["In", "3j", 0.5342, 0.4658, 0], ["In", "3k", 0.1966, 0.8034, 0.5]], "relaxed_in": "r²SCAN", "starting_structure": "a guess, made by putting other elements into a known structure and scaling its cell"}, "values": {"unscreened_plasma_energy_of_free_electrons_eV": 5.19, "least_unscreened_plasma_energy_over_polarisations_eV": 4.21, "polarisation_of_plasmon_and_onset": "along c", "lowest_plasmon_eV": 11.1, "interband_onset_eV": null, "reflectance_percent": {"450 nm": 55, "550 nm": 69, "633 nm": 73, "650 nm": 73}, "permittivity_at_633_nm": {"ε1": -14, "ε2": 14}, "interband_ε2": {"0.5 eV": 104, "0.75 eV": 80, "1 eV": 37, "1.25 eV": 28, "1.5 eV": 24, "2 eV": 13, "3 eV": 7.7, "5 eV": 5.1}, "plasmonic_quality_−ε1/ε2_at_633_nm": 1.0, "colour_CIELAB": {"L*": 86, "a*": -1, "b*": 11, "C*": 11}, "sunlight_absorbed_by_an_opaque_piece_percent": 28, "daylight_through_a_10_nm_film_percent": 32, "width_of_hyperbolic_range_eV": 0.0, "absorption_of_a_small_sphere_in_water_um2_per_um3": {"400 to 700 nm": 24, "700 to 1350 nm": 3.4}, "mean_interband_ε2_from_800_to_2500_nm": 51}, "ground_state": {"method": "r²SCAN", "program": "dft", "energy_above_hull_meV_per_atom": 14, "magnetic_order": "none"}, "notes_on_the_results": {"notes": ["The free electrons' plasma energy is 5.19 eV (4.2 across c and 6.7 along c). The plasmon is given for light polarised along c, where the crystal conducts best. That polarisation's ε₁ first rises through zero at 2.91 eV, but with an ε₂ of 6.2 that is too damped to count as a plasmon. The lowest zero that is sharp, or has little loss, is the plasmon at 11.10 eV.", "For light polarised along c, the ε₂ of the transitions between bands is already over 1 at 0.3 eV, the lowest energy that is looked at, so no onset is given. A clear window, in which it stays under 1 just above the plasmon, is looked for only where the plasmon lies under 5 eV.", "At 633 nm, depending on the polarisation, it reflects 71% across c and 77% along c, a contrast of 7 points by the unrounded values.", "The absorption of a small sphere of it in water has no strong, clear peak between 0.5 and 5 eV, but rises to 95 μm² per μm³ by 5 eV. The sphere's plasmon needs ε₁ near −3.5 and a small ε₂.", "From 2.92 eV to 3.22 eV, ε₁ is negative for one polarisation and positive for another. But to count as hyperbolic it has to be larger in size than ε₂ in both, and no such range is 0.05 eV wide. Within that stretch it comes nearest at 3.04 eV, where ε is −4.9 + 8.1i across c and 0.79 + 7.8i along c."]}, "run_times": {"this_property": ["r²SCAN single point with independent-particle optics (11 atoms, 360 k-points, 175 bands, k·p interpolation between the k-points): 4.4 min on 4 vCPUs (Intel Xeon)."]}}